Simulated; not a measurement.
{"formula": "Na2Ti6O13", "space_group": "C2/m", "property": "relaxed structure and ground state", "method": {"name": "r²SCAN0", "program": "dft", "in_general": "The crystal is relaxed with density functional theory in a plane-wave PAW code, using r²SCAN0, a hybrid of r²SCAN with a quarter of exact exchange, with spin. DFT starts from a learned potential's guess (PET-MAD or PET-OMat) where that lies near the starting structure, and from the starting structure too where the guess goes far. A few collinear magnetic orders are tried wherever a moment survives, and the relaxation keeps the starting symmetry unless such an order lowers it. All this is at 0 K, for perfectly ordered crystals, without zero-point energy, spin–orbit coupling, a Hubbard U or long-range dispersion forces. Here r²SCAN relaxes each crystal first and searches its magnetic orders. r²SCAN0 then relaxes it again on a coarser k-mesh, and its energy is corrected to the usual mesh by the change that r²SCAN shows between the two. In HSE06, where we tested it, that leaves an error of about 2 meV per atom in an insulator, and up to 20 in a metal. Where both functionals give a crystal no moments and a gap of over 0.15 eV, and r²SCAN shows that the coarser mesh displaces its structure, that is corrected in the same way."}, "values": {"volume_Å3_per_atom": 11.96, "density_g_per_cm3": 3.58, "formation_energy_eV_per_atom": -3.209, "band_gap_eV": 5.82, "least_direct_gap_eV": 5.82, "magnetic_order": "none"}, "structure": {"cell": {"a": 15.028, "b": 3.705, "c": 9.132, "beta": 98.95}, "sites": [["Na", "4i", 0.4621, 0, 0.2679], ["Ti", "4i", 0.1145, 0, 0.0953], ["Ti", "4i", 0.1658, 0, 0.4355], ["Ti", "4i", 0.2273, 0, 0.7703], ["O", "2a", 0, 0, 0], ["O", "4i", 0.0705, 0, 0.292], ["O", "4i", 0.127, 0, 0.6142], ["O", "4i", 0.1629, 0, 0.9128], ["O", "4i", 0.2402, 0, 0.2458], ["O", "4i", 0.2971, 0, 0.5711], ["O", "4i", 0.3557, 0, 0.8819]], "relaxed_in": "r²SCAN0", "starting_structure": "a measured one from the Crystallography Open Database", "before_relaxation": {"space_group": "C2/m", "cell": {"a": 15.11, "b": 3.744, "c": 9.169, "beta": 98.98}, "sites": [["Na", "4i", 0.4611, 0, 0.2658], ["Ti", "4i", 0.1144, 0, 0.0973], ["Ti", "4i", 0.1663, 0, 0.4364], ["Ti", "4i", 0.228, 0, 0.7709], ["O", "2a", 0, 0, 0], ["O", "4i", 0.0705, 0, 0.2924], ["O", "4i", 0.1266, 0, 0.6141], ["O", "4i", 0.1637, 0, 0.9132], ["O", "4i", 0.24, 0, 0.2447], ["O", "4i", 0.297, 0, 0.5713], ["O", "4i", 0.3567, 0, 0.883]]}}, "measured": ["Measured at an unlisted temperature: a = 15.110 Å, b = 3.744 Å, c = 9.169 Å and β = 98.98° (Kataoka et al., Chemistry of Materials, 2011; COD 4000748). The relaxed volume is 2.0% smaller. In the measured cell, the relaxed fractional coordinates put every atom within 0.03 Å of its measured place."], "notes_on_the_results": {"notes": ["Relaxed Na₂Ti₆O₁₃: space group C2/m, 21 atoms in the primitive cell, 11.96 Å³ per atom, 3.58 g/cm³", "Neighbours: Na has 10 O (4 at 2.45 to 2.61 and 6 at 2.95 to 3.31 Å) [2 more O at 3.64 to 3.69 Å]. Ti1, Ti2 and Ti3 have 6 O at 1.74 to 2.24 Å [TiO₆ octahedron, uneven bonds, angles 76 to 109°]. O1 has 2 Ti at 1.80 Å (180° apart) and 4 Na at 3.19 Å. O2 has 2 Ti at 1.78 and 2.01 Å (109° apart) and 2 Na at 2.45 Å. O3 has 2 Ti at 1.82 and 1.91 Å (110° apart) and 2 Na at 2.61 Å. O4 has 2 Ti at 1.74 and 1.92 Å (169° apart) and 2 Na at 2.95 Å. O5 and O6 have 4 Ti at 1.93 to 2.24 Å. O7 has 3 Ti (2 at 1.91 and 1 at 2.04 Å). The shortest Ti–Ti distance is 3.05 Å, Na–Ti 3.37 Å and Na–Na 3.70 Å.", "Formation energy: −3.209 eV per atom, from bcc Na (space group Im-3m), ω-Ti (space group P6/mmm, ferrimagnetic in the lowest state that our search found in r²SCAN0, unlike the real metal; r²SCAN0 puts this form 99 meV per atom lower than hcp Ti) and O₂ molecules.", "Magnetism: no moments.", "r²SCAN had relaxed the crystal to 12.18 Å³ per atom.", "Band gap (r²SCAN0): 5.82 eV, direct, at a point near k = (1, 0.33, 0). The valence bands are as high at a point near k = (0.39, 0.41, −0.22), to within 0.01 eV. On this structure r²SCAN's gap is 3.55 eV, and its least direct gap is 3.56 eV. Here k is in the reciprocal axes of the conventional cell."]}, "run_times": {"this_calculation": ["r²SCAN single point, 2 runs (21 atoms): 6 s (15 k-points) and 14 s (48 k-points, spin-polarised) on 4 vCPUs (AMD EPYC).", "r²SCAN single point, 2 runs (21 atoms, 150 k-points): 9 to 18 s each on 16 vCPUs (Intel Xeon).", "r²SCAN relaxation (21 atoms, 48 k-points, 6 steps): 33 s on 4 vCPUs (Intel Xeon Platinum 8488C).", "r²SCAN0 relaxation (21 atoms, 15 k-points, 6 steps): 52 s on 16 vCPUs (AMD EPYC).", "r²SCAN single point with band energies, 2 runs (21 atoms, 48 k-points): 5 s (bands at 38 k-points) and 10 s (bands at 90 k-points) on 16 vCPUs (AMD EPYC).", "r²SCAN single point with band energies (21 atoms, 48 k-points, bands at 15 k-points): 11 s on 4 vCPUs (AMD EPYC).", "r²SCAN0 single point with band energies (21 atoms, 25 k-points, bands at 8 k-points): 66 s on 16 vCPUs (Intel Xeon).", "Together these used 47 vCPU-minutes."]}}